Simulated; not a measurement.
{"step": "MoOCl4* → MoCl4* + O*", "covered_by": "Si*, 12 in the cell, or 10.7 a nm²", "face": "Mo(110)", "about": "Part of a network of reactions for the thermal atomic layer deposition of Mo on itself. The slab was cut from the crystal at rev-vdW-DF2's lattice (a = 3.149 Å), and is 6.7 Å thick, with its lowest 50% of atoms held. In rev-vdW-DF2's tests of this slab with Cl, CO and an adatom, a finer k-mesh than the energies' moved an energy of adsorption by up to 0.03 eV (1.5%), a wider cell (where the site was the same) by 0.02 eV (0.8%), and more held layers by 0.02 eV (0.9%), where the percentages are of those energies' mean size. ", "method": "Plane-wave PAW DFT in our DFT code. rev-vdW-DF2 made the structures and vibrations, from starts that learned potentials proposed, and r²SCAN+rVV10, optB88-vdW and RPBE are single points on those structures. optB88-vdW is close kin to rev-vdW-DF2, so their agreement shows little. RPBE has no dispersion, so it binds large fragments too weakly, to the slab and to each other. A star marks what is adsorbed. Energies are electronic, with no zero-point energy unless they say so. PET-MAD ran with D3 dispersion. The slab is Mo64, with its lowest 32 atoms held, in a cell of 1.12 nm² by 25 Å, with a dipole correction. Its k-mesh is 2×2 shifted for structures and 3×3 for energies, which are extrapolated from a Gaussian smearing of 0.2 eV. Each energy had a search for lower electronic states. rev-vdW-DF2's also tested for a magnet, and the other methods have spin only where it found one. In a bond or a structure the slab's atoms are marked (s) and the layer's (l), and z is from the slab's highest atom under the layer alone. Atoms count as bonded within 1.22 times the sum of their covalent radii plus 0.1 Å, and hollows of different stacking aren't told apart. Wavenumbers are with the slab held still, so by the reduced mass the stretch of a bond to one of its atoms is too low, by up to about half where that atom is much the lighter. The layer is held still too, so the stretch of a heavy atom's bond to one of its light atoms can be several times too low. The layer serves as the surface. Its atoms stay near their places in the lowest arrangement found in which all touch the slab, and none of the slab's moves by over about 1.8 Å. Each energy is taken against that layer alone. Whatever the equation names is added to the whole layer. Whether such a layer would form, or last at a process's temperature, isn't tested here. Each reactant and product is at its lowest found, in a cell of its own with the whole layer.", "the_layer_alone_in_rev-vdW-DF2": {"copies_by_their_bonds": {"Si to 4 Mo": 8, "Si to 3 Mo": 4}, "contacts_of_bonding_length_between_copies": {"Si–Si": 12}}, "search": "The learned potential PET-MAD began 18 scans and 40 guesses with the bonds half made, and refined the lowest. DFT tried 2 of its lowest paths, and a lower one may exist. Moves between sites are taken to be faster than the step.", "known_errors": ["Against 15 barriers of small molecules on Ru, Rh, Ir and NiAl, derived from measurements (three are those of functionals that match molecular beams, one of them RPBE), the mean absolute error was 0.41 eV (46% of the mean size) in rev-vdW-DF2, 0.50 (55%) in r²SCAN+rVV10, 0.35 (39%) in optB88-vdW and 0.16 (18%) in RPBE. On average rev-vdW-DF2 put the 7 from the gas 0.56 eV (77%) too low, the 5 splittings on the surface 0.29 eV (31%) too low and the 3 recombinations 0.28 eV (22%) too high. In rev-vdW-DF2, 29 differences between them of over 0.2 eV (0.87 on average) were 58% off, and 86% had the right sign. So rev-vdW-DF2 missed our pass mark (0.2 eV and 25%, with differences under 50% off and 85% right in sign). RPBE met it. Trends between faces are barely tested. No measured case had a halogen, a precursor or a large ligand, or was on Mo or a silicide.", "In all 26 whole reactions that were checked against tabulated enthalpies (of metal halides, carbonyls and RuO₄), all four methods put the way from the gaseous precursor to the film too far uphill, by a mean 1.6 to 1.9 eV a molecule (47% to 57% of the mean size). Their spread doesn't show this error, and how it's shared among the steps is unknown.", "That check is of clean faces. Among spectators only two values were checked, water's binding among O on Ru and CO's barrier to burning among O on Rh (with 0.44 of a layer, against the measured 0.5), and the mean absolute error was 0.18 eV (20% of the mean size) in rev-vdW-DF2, 0.33 (37%) in r²SCAN+rVV10, 0.18 (21%) in optB88-vdW and 0.27 (30%) in RPBE. These are too few for a pass.", "A lower arrangement may exist. A fragment that is no step's reactant has seldom had such a start.", "Of 161 random states and tops on covered faces, a search twice as long from another seed found one lower by over 0.1 eV for 29 (18%), by 1.12 eV at most, and only a higher one for 25. It found one for 1 of the 2 that had none.", "In 14 random cases with no spin in the narrower cells, VASP's r²SCAN+rVV10 gave the saddles' heights over their two ends within 0.008 eV of this program's on average (1.0% of their mean size), and 0.04 eV at worst."], "outcome": "The top is a saddle that was converged on DFT's forces, with a negative curvature along its mode. DFT relaxations from its two sides gave the structures before and after it. Those could stop at 0.05 eV/Å, so either may be a shelf and no true minimum.", "top_above_the_reactants_eV": {"covered": {"rev-vdW-DF2": 0.52, "r²SCAN+rVV10": 0.35, "optB88-vdW": 0.5, "RPBE": 0.59, "range": "0.24 eV, 49% of their mean size (0.17 eV without RPBE)"}, "clean": {"rev-vdW-DF2": 0.16, "r²SCAN+rVV10": 0.18, "optB88-vdW": 0.12, "RPBE": 0.12}}, "top_above_the_free_molecule_eV": {"covered": {"rev-vdW-DF2": -2.03, "r²SCAN+rVV10": -2.9, "optB88-vdW": -2.16, "RPBE": -0.72, "range": "2.18 eV, 112% of their mean size (0.87 eV without RPBE)", "signs": "agree"}, "clean": {"rev-vdW-DF2": -5.92, "r²SCAN+rVV10": -6.61, "optB88-vdW": -5.86, "RPBE": -3.76}}, "rise_of_the_top_from_the_clean_face_eV": {"rev-vdW-DF2": 3.88, "r²SCAN+rVV10": 3.71, "optB88-vdW": 3.71, "RPBE": 3.04, "range": "0.84 eV, 23% of their mean size (0.17 eV without RPBE)", "signs": "agree"}, "rates": {"about": "By transition-state theory, at kT/h over the highest in free energy of the top and the two sides, with no tunnelling, diffusion or count of equivalent paths. Where two fragments meet, a constant is per site, and is to be multiplied by both coverages. The adsorbate's atoms vibrate harmonically on a rigid slab, with imaginary modes and those under 50 cm⁻¹ raised to that, which understates the entropy of what is loosely bound. They leave out the layer's own vibrations and the entropy of its arrangements. The products apart have no energy here, so no rise to them is counted.", "°C": [200, 300, 400], "forward": {"rev-vdW-DF2_zero_point_change_to_the_top_eV": -0.02, "rev-vdW-DF2_prefactor_over_the_top_at_300_°C_per_s": "1.5e+12", "log10_rate_constant_per_s": {"rev-vdW-DF2": [6.8, 7.7, 8.4], "r²SCAN+rVV10": [8.6, 9.2, 9.7], "optB88-vdW": [6.9, 7.9, 8.5], "RPBE": [6.0, 7.1, 7.9], "range": [2.6, 2.1, 1.8], "range_without_RPBE": [1.8, 1.5, 1.3]}}, "from_the_gas": {"about": "Of an ideal gas that is trapped at every collision, and then either leaves or takes this step, on 15 sites a nm².", "collisions_per_site_and_s_at_10_Pa": [5100.0, 4600.0, 4300.0], "log10_chance_per_collision": {"rev-vdW-DF2": [0.0, 0.0, 0.0], "r²SCAN+rVV10": [0.0, 0.0, 0.0], "optB88-vdW": [0.0, 0.0, 0.0], "RPBE": [0.0, 0.0, -0.1], "range": [0.0, 0.0, 0.1], "range_without_RPBE": [0.0, 0.0, 0.0]}}}, "in_rev-vdW-DF2": {"apart": {"MoOCl4*": "Mo to 1 Si; Cl to 1 Si; O to 1 Si", "MoCl4*": "Mo to 3 Si; Cl to 1 Si (×2)"}, "along_the_path": {"before": {"eV_against_the_top_on_the_structures_mesh": -0.4, "parting_Mo1–O6_Å": 1.96, "bonded": "Mo to 1 Si; Cl to 1 Si (×2); O to 1 Si"}, "top": {"eV_against_the_top_on_the_structures_mesh": 0.0, "parting_Mo1–O6_Å": 2.12, "bonded": "Mo to 1 Si; Cl to 1 Si (×2); O to 2 Si"}, "after": {"eV_against_the_top_on_the_structures_mesh": -1.03, "parting_Mo1–O6_Å": 3.48, "bonded": "Mo to 3 Si; Cl to 1 Si (×2); O to 2 Si"}}, "at_the_top": {"bonds_to_the_slab_Å": {"Mo1–Si(l)": [2.45], "Cl3–Si(l)": [2.32], "Cl5–Si(l)": [2.22], "O6–Si(l)": [1.64, 2.14]}, "own_bonds_Å": {"Mo1–Cl2": 2.28, "Mo1–Cl3": 2.49, "Mo1–Cl4": 2.3, "Mo1–Cl5": 2.54, "Mo1–O6": 2.12}, "bader_charge_e": -2.14, "bader_charges_e": {"Mo1": 1.52, "Cl2": -0.49, "Cl3": -0.59, "Cl4": -0.46, "Cl5": -0.64, "O6": -1.47}, "work_function_eV": {"the_layer_alone": 5.19, "with_it": 5.53}, "moment_of_the_cell_μB": 1.9, "wavenumbers_cm-1": "40i 37 38 53 73 89 108 131 154 165 197 205 227 237 245 353 389 706", "structure_Å": "Mo1 0.00 0.00 4.30; Cl2 2.13 0.66 4.76; Cl3 0.77 -2.36 4.05; Cl4 -1.34 -0.48 6.10; Cl5 -0.61 2.45 4.01; O6 -1.75 -0.32 3.14; Si(l) -0.05 -0.15 1.85; Si(l) 1.28 -2.75 1.83; Si(l) -0.42 2.39 1.79; Si(l) -2.91 -0.36 1.98"}}, "doubts": ["Some of these results are doubtful; see the notes after them."], "notes_on_the_results": {"doubts": ["MoOCl4* moves an atom of the slab or the layer by 0.83 Å, so it doesn't simply lie on the face as that was cut.", "In rev-vdW-DF2 2 of 6 starts of MoOCl4* didn't stay as they were. The lowest of those became MoOCl2* + 2 Cl*, 0.93 eV below the given state, which may be short-lived.", "On PET-MAD 23 of 112 starts of MoOCl4* broke up, so it may split as it lands. Its state is only the lowest that stayed whole.", "In MoOCl4* one Mo–Cl bond is 2.85 Å, against another's 2.26, so that ligand has nearly left.", "In rev-vdW-DF2 2 of 4 starts of MoOCl4* on the clean face didn't stay as they were. The lowest of those became MoOCl2* + 2 Cl*, 1.17 eV below the given state, which may be short-lived.", "On PET-MAD 63 of 64 starts of MoOCl4* on the clean face broke up, so it may split as it lands. Its state is only the lowest that stayed whole.", "In rev-vdW-DF2 4 of 5 starts of MoCl4* on the clean face didn't stay as they were. The lowest of those became MoCl2* + 2 Cl*, 0.98 eV below the given state, which may be short-lived.", "On PET-MAD 63 of 64 starts of MoCl4* on the clean face broke up, so it may split as it lands. Its state is only the lowest that stayed whole."]}, "run_times": ["a search for a fragment's layers with the learned potential PET-MAD (89 atoms): 1,412 s on 16 vCPUs (AMD EPYC).", "anneals by molecular dynamics, and relaxations with a learned potential, and not DFT (76 atoms): 113 s on one shared H100.", "relaxations with a learned potential, and not DFT (76 atoms): 1 s on one shared H100.", "rev-vdW-DF2 relaxation of a slab in our DFT code, 5 runs (76 atoms): 47 to 77 s each on 16 vCPUs (AMD EPYC).", "rev-vdW-DF2 single point on a slab in our DFT code, with a search for lower electronic states, 4 runs (76 to 82 atoms): 22 to 739 s each on 16 vCPUs (AMD EPYC, Intel Xeon).", "a search for a fragment's poses with the learned potential PET-MAD (82 atoms): 1,279 s on 16 vCPUs (Intel Xeon).", "a search for a step's saddles with the learned potential PET-MAD (82 atoms): 1,400 s on 16 vCPUs (AMD EPYC).", "rev-vdW-DF2 search for a saddle and its ends in our DFT code, with the learned potential PET-MAD choosing the steps (82 atoms): 2,160 s on 16 vCPUs (AMD EPYC).", "r²SCAN+rVV10 single point on a slab in our DFT code, with a search for lower electronic states, 2 runs (76 to 82 atoms): 166 to 1,158 s each on 16 vCPUs (AMD EPYC, Intel Xeon).", "optB88-vdW single point on a slab in our DFT code, with a search for lower electronic states, 2 runs (76 to 82 atoms): 41 to 466 s each on 16 vCPUs (AMD EPYC).", "RPBE single point on a slab in our DFT code, with a search for lower electronic states, 2 runs (76 to 82 atoms): 73 to 203 s each on 16 vCPUs (AMD EPYC, Intel Xeon).", "rev-vdW-DF2 force constants of an adsorbate by finite differences in our DFT code (82 atoms): 1,294 s on 16 vCPUs (Intel Xeon)."]}